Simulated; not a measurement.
{"formula": "AgMg2InSe4", "space_group": "Cm", "property": "doping limits", "method": {"name": "r²SCAN+rVV10 supercells of the charged native defects, at one k-point, corrected for their size, and set against HSE06's band edges", "program": "VASP 6.6.1, with our DFT code for the band edges and the permittivity, and pydefect 0.10.1 for the correction", "known_error": "Where two crystals' limits differed by 0.75 eV or more, the one with the lower value had reached the higher measured carrier density in 26 of 26 p-type pairs, mostly against three oxides, and 36 of 47 n-type ones, and in wide gaps the limits can be too hopeful by 0.7 eV or more."}, "notes": ["A limit is the Fermi level at which the first of these native defects costs nothing, and says nothing of whether a dopant dissolves or is shallow.", "The remaining notes are on the crystal's structure and ground state.", "r²SCAN+rVV10 puts Cu's and Ag's filled d levels too high, so such a compound's gap is typically 0.6 to 1.1 eV too narrow, and can close."], "structure": {"cell": {"a": 15.444, "b": 4.238, "c": 7.34, "beta": 117.11}, "sites": [["Ag", "2a", 0, 0, 0], ["Mg", "2a", 0.2277, 0, 0.5757], ["Mg", "2a", 0.7388, 0, 0.0929], ["In", "2a", 0.4761, 0, 0.52], ["Se", "2a", 0.1876, 0, 0.2022], ["Se", "2a", 0.413, 0, 0.7843], ["Se", "2a", 0.6687, 0, 0.6945], ["Se", "2a", 0.9296, 0, 0.2799]], "relaxed_in": "r²SCAN+rVV10", "starting_structure": "a calculated one, made by putting other elements into a structure from the Materials Project or the Crystallography Open Database and relaxing it with the learned potential PET-OMat"}, "values": {"host_band_gap_eV": 1.16, "p_type_limit_above_valence_band_eV": 0.39, "n_type_limit_below_conduction_band_eV": -0.03, "growth_for_these_limits": "the best for each doping"}, "ground_state": {"method": "r²SCAN+rVV10", "program": "our DFT code", "energy_above_hull_meV_per_atom": 36, "magnetic_order": "none"}, "notes_on_the_results": {"notes": ["The limits are from vacancies of Ag, Mg, In and Se; interstitial Ag, Mg, In and Se; the antisites Se on Ag, Se on Mg, Se on In, Ag on Se, Mg on Se, Mg on Ag, In on Se, In on Ag, In on Mg, Ag on Mg, Ag on In and Mg on In. Of the sites of Se, only three were calculated. Net charges are in brackets, with any spin. With its electrons paired, each is taken at its usual charges, or, if it has none, at growing charges of both signs, up to one that is too great for it, and beyond 4 only as far as its ions' full charges lead. Unpaired electrons are tried where one of those states has a level for them. A listed state needn't be the defect's stable one anywhere in the gap, and at a high charge may include carriers that the host traps beside it. The supercell has 48 atoms, and its images lie 10.1 Å apart. There, at one mean-value k-point, away from Γ, VASP relaxed 142 defect structures with PBEsol, and then, with r²SCAN+rVV10, each defect's best at each charge that it held. A relaxation stops, often at its first step in the second functional, once it is predicted to gain under 4 meV more in the first or 8 meV in the second, and that gain is counted. One that runs out of steps may have up to 50 meV left. The size correction (after Kumagai and Oba) uses a static permittivity of 8.3 to 9.8 by axis.", "Aligned by the mean electrostatic potential, HSE06's valence-band top lies 0.41 eV below r²SCAN+rVV10's, and its conduction-band bottom 0.19 eV above r²SCAN+rVV10's, whose gap is 0.57 eV with the supercell's settings. The chemical potentials are bounded by the crystal's competing phases, calculated in our DFT code with r²SCAN+rVV10 at 0 K. Any lower form of its own formula is ignored. These energies put the crystal 36 meV per atom above its competing phases of other formulas, so it is taken as level with them, which narrows the chemical potentials' range or fixes them.", "p-type limit: 0.39 eV, counted from the valence-band top into the gap. With the Fermi level there, Mg on Ag (+) costs nothing. This is with chemical potentials, counted from the elements at 0 K, of −0.15 eV for Ag, −2.88 eV for Mg, −1.71 eV for In and −0.07 eV for Se, in equilibrium with solid MgSe from the Materials Project, solid AgInSe₂ from the Materials Project, solid Ag₂Se from the Materials Project and solid MgSe₂ from the Materials Project.", "In that growth, with the Fermi level at the valence-band top, the formation energies, in the order in which the donors would pin it, are −0.39 eV for Mg on Ag (+), −0.24 eV for In on Mg (+), −0.11 eV for In on Ag (2+), 0.42 eV for interstitial Mg (2+), 0.21 eV for interstitial Ag (+), 1.70 eV for interstitial In (3+), 0.72 eV for Se on Ag (+), 1.64 eV for the Se vacancy (2+), 3.16 eV for In on Se (3+), 2.32 eV for interstitial In (2+, spin 1/2), 1.34 eV for Se on In (+), 3.30 eV for In on Se (2+, spin 1/2), 3.39 eV for Mg on Se (2+), 1.79 eV for the Se vacancy (+, spin 1/2), 1.99 eV for Ag on Se (+), 2.10 eV for interstitial In (+) and 2.97 eV for In on Se (+). Where a defect costs more at a greater charge, by these energies it never takes that charge with the Fermi level in the gap. For Mg on Se (4+) there is only a rough estimate from PBEsol, by which it would pin the Fermi level later. Mg on Ag (+) has 4 Se at 2.54 to 2.61 Å, where Ag had 4 Se at 2.58 to 2.73 Å.", "n-type limit: −0.03 eV, counted from the conduction-band bottom into the gap, and so inside the band. Only with the Fermi level there would Mg on In (−) cost nothing. By HSE06's edges that is too near the edge to tell whether n-type doping is hindered. This is with chemical potentials, counted from the elements at 0 K, of 0.00 eV for Ag, −2.41 eV for Mg, −0.92 eV for In and −0.54 eV for Se, in equilibrium with elemental Ag, solid MgSe from the Materials Project, solid AgInSe₂ from the Materials Project and solid MgIn₂Se₄ from the Materials Project.", "In that growth, with the Fermi level at the conduction-band bottom, the formation energies, in the order in which the acceptors would pin it, are 0.03 eV for Mg on In (−), 0.08 eV for Ag on Mg (−), 0.16 eV for the Ag vacancy (−), 0.71 eV for Ag on In (2−), 0.73 eV for the Mg vacancy (2−), 2.19 eV for the In vacancy (3−), 0.78 eV for Ag on In (−, spin 1/2), 1.73 eV for the In vacancy (2−, spin 1/2), 1.97 eV for Se on Mg (2−), 2.27 eV for the Se vacancy (2−), 2.28 eV for interstitial Se (2−), 4.34 eV for Ag on Se (3−), 1.78 eV for Se on Mg (−, spin 1/2), 5.54 eV for In on Se (3−), 1.97 eV for Ag on Se (−), 4.44 eV for Mg on Se (2−), 2.25 eV for interstitial Se (−, spin 1/2), 3.04 eV for In on Se (−) and 4.24 eV for Mg on Se (−, spin 1/2). Where a defect costs more at a greater charge, by these energies it never takes that charge with the Fermi level in the gap. For Mg on Se (4−) and a lower form of In on Se (3−) there is only a rough estimate from PBEsol, by which each would pin the Fermi level later. Mg on In (−) has 4 Se at 2.50 to 2.61 Å, where In had 4 Se at 2.54 to 2.65 Å.", "Se on Ag (3+), Se on Ag (2+), Se on Mg (2+), Se on Mg (+), Se on In (3+), Se on In (2+), Ag on Se (3+), Ag on Se (2+), In on Se (5+), In on Se (4+) and the Mg vacancy (−) are left out, since each doesn't hold that charge here, and takes electrons from the valence band or from distant atoms. The Se vacancy (−), Se on Mg (4−), Se on Mg (3−), Ag on Se (2−), In on Se (2−) and In on Mg (−) are left out, since each doesn't hold that charge here, and gives electrons to the conduction band or to distant atoms. Whether a defect holds a charge was tested only in PBEsol or r²SCAN, so a state that is left out might be held with the Fermi level between r²SCAN's band edge and HSE06's. Both limits lie beyond r²SCAN's own band edges, so such a state could pin the Fermi level sooner. A hole or an electron in a wide orbital that is made of a band's own states is taken to move with that band's edge from r²SCAN to HSE06. The formation energies above include that change, which is 0.41 eV for In on Se (2+, spin 1/2), 0.37 eV for the Se vacancy (2−), 0.37 eV for Ag on Se (3−) and 0.37 eV for In on Se (3−)."]}, "run_times": {"this_property": ["Our DFT code, r²SCAN single point, 2 runs (8 atoms): 10 s (48 k-points) and 22 s (200 k-points) on 4 vCPUs (AMD EPYC).", "Our DFT code, r²SCAN single point with band energies (8 atoms, 120 k-points, bands at 146 k-points): 12 s on 16 vCPUs (AMD EPYC).", "Our DFT code, r²SCAN single point with band energies (8 atoms, 120 k-points, bands at 21 k-points): 20 s on 4 vCPUs (AMD EPYC).", "Our DFT code, HSE06 single point with band energies (8 atoms, 80 k-points, bands at 1 k-point): 86 s on 16 vCPUs (AMD EPYC).", "Our DFT code, r²SCAN single point with band energies (8 atoms, 108 k-points, bands at 4 k-points): 17 s on 4 vCPUs (AMD EPYC).", "Our DFT code, r²SCAN DFPT Γ-point phonons, permittivity and Born charges with their ground state (8 atoms, 200 k-points, further k-points of its own for the field's response): 2.0 min on 16 vCPUs (AMD EPYC).", "pydefect, finite-size charge corrections, 178 runs: 2 to 4 s each on 4 vCPUs (AMD EPYC), summing to 6.5 min.", "Its runs, timed or not, include those on the perfect crystal, and any on an element, but not those behind its hull of competing phases."]}}